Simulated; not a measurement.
{"property": "capture of carriers at a defect's level", "host": "α-quartz SiO₂", "formula": "SiO2", "space_group": "P3_221", "defect": "Ga on a site of Si next to Zr on a site of Si", "symbol": "Ga_Si–Zr_Si", "level": "(0/-1)", "series": ["Capture at the levels of Ga_Si–Zr_Si in α-quartz SiO₂", "Capture at the (0/-1) level of Ga_Si in α-quartz SiO₂, alone and with a neighbouring defect", "Capture at the (0/-1) level of Zr_Si in α-quartz SiO₂, alone and with a neighbouring defect"], "method": "Every value is calculated by DFT, and not measured, in our plane-wave PAW DFT code. Each is under its method's name: the screened hybrid HSE06; DD-r²SCAN, which is r²SCAN with a share of 1/ε∞ = 0.417 of unscreened exact exchange; the middle-range hybrid HISS; or plain r²SCAN, whose gap is too narrow. The cell has 144 sites, on r²SCAN's lattice, with one mean-value k-point and smooth cutoffs centred on 510 eV (HSE06 and HISS) and 540 eV (DD-r²SCAN and r²SCAN). Each charge's start came from a search of many sites, shapes and spins in r²SCAN and HSE06, on an earlier build. HSE06 relaxed those starts. To find two states that a downhill path joins, one charge's structure is then given the other charge and relaxed. Each method relaxed both states at those spins, and followed each along the line through the minima, with closed shells kept unpolarised. Lower electronic states were searched for at both minima's structures, and not at the other points. The points take a looser SCF tolerance than the default, which moved a test's energy by under 0.2 meV. Where the carrier leaves its orbital on the defect, the difference of the two curves is extended as a straight line. Levels have Kumagai and Oba's correction (Phys. Rev. B 89, 195205), and count from that method's own band edges. The ions beyond the cell are added, as a second vibration that a point charge displaces, to the relaxation energies, Huang–Rhys factors, light, barriers and cross-sections. Cross-sections follow Alkauskas, Yan and Van de Walle (Phys. Rev. B 90, 075202), on each method's anharmonic curves. All take HSE06's electron–phonon coupling with the bands within 26 meV of the edge, uncorrected for the cell's charge, and a point charge's Sommerfeld factor at HSE06's harmonic mean mass. That analysis is by our own code. There is no spin–orbit coupling, dispersion term, vibrational entropy or narrowing of the gap by vibrations.", "lab_check": {"result": "This kind missed most of the marks that were set before it was compared with measurements. Only its levels passed. The figures are HSE06's, mostly for Si, Ge and GaN, and no gate oxide or silicon nitride was checked.", "levels": "Passed in HSE06 and DD-r²SCAN, and missed in the other two. 55 of 57 were found, and missed by 0.13 eV on average (10% of the gap), and by up to 0.67. DD-r²SCAN's missed by 0.13, HISS's by 0.18 and r²SCAN's by 0.28. Differences within a host missed by 0.14 eV, which is 90% of their mean size, though those over 0.2 eV had the right sign in 93% of pairs. The only three in oxides (Ga₂O₃ and ZnO) were all about 0.4 eV too shallow (34 to 71% of their depth). HSE06's gaps of GaN and AlN are 8% too narrow, and the other hybrids' 5 to 16% too wide. Oxides' gaps may be further off.", "relaxation_energies": "Missed. 20 were too large by 0.17 eV on average (53% of the measured mean), as an offset and not a factor, and the other hybrids' were larger still. In GaN about 0.07 eV of that comes from how the measured ones are defined. Changes within a host were good to 28%, and those over 0.1 eV had the right sign in 96% of pairs. Ten phonon energies were 37% too low, largely as they leave out the ions beyond the cell.", "light": "Missed. All 16 energies were too low, by 0.45 eV on average (17%; DD-r²SCAN's missed by 12% and HISS's by 11%) and by up to 1.3 in ZnO, though changes over 0.2 eV within a host all had the right sign. Ten widths in GaN were within 11% on average, but their order was unreliable.", "cross_sections": "Missed badly. 30 of 44 got a value. The 16 that release under three times their relaxation energy were off by a median factor of 10, and by up to 10⁵. The other 14 were off by a median factor of about 6,000, and by up to 10¹⁰ or more, nearly all too low, as were all 7 at attractive centres.", "barriers": "Missed. The cross-sections' own had a value for only 11, which missed by 0.02 eV on average, or as much as their size. Of the 16 classical barriers on the curves, 8 were under 0.1 eV, and the rest were 0.12 to 2.3 eV. So a high barrier or a small cross-section here doesn't show that the real capture is slow."}, "known_error": "A random sample, of 69 levels of 25 defects, was repeated in HSE06 in a cell about twice as large, at one k-point. In gaps over 2 eV the levels moved by 0.3% of the gap on average, the relaxation energies by 1.5% of their mean and the barriers by 5% of theirs. In narrower gaps those were 1.3%, 7% and 27%, the last mostly in a few cases. Cross-sections typically moved under twofold, but at worst by over 10⁵ (in Ge). By the later, fuller set of those repeats, about one in nine distances between the minima, and one in seven Huang–Rhys factors, moved by 10% or more. Searching 26 crossings in all coordinates changed their barriers by about 20% of their mean, and lowered 5 by over 0.1 eV. In a small cell, VASP's HSE06 repeated 172 sums of the two relaxation energies to 0.3% of their mean in the wider gaps, and to 0.5% in the narrower. In one more it ended in another electronic state, and was 55% higher. A barrier that rests on an extended curve is rough. Searching 61 defects again, with three times the random moves, found a lower state at 7 of their 183 stable charges (4%).", "definitions": "Q is the mass-weighted distance along the straight line from the higher charge's minimum (x = 0) to the lower's (x = 1). A charge's relaxation energy is its energy at the other's structure above its own minimum. Its phonon energy is from the cell's curvature along Q about that minimum, and its Huang–Rhys factor counts the phonons in its relaxation. A barrier on the curves is the least classical energy at which the two states meet, with the carrier at its band's edge. Tunnelling or a crossing off the line can make a real activation energy far lower, and a repulsive centre's field adds to it. Marcus's is (released − λ)²/4λ, for the mean relaxation energy λ, where the two are within twofold. A capture is inverted if it releases more than the final charge's relaxation energy. Light's energies are vertical ones, between the level and that band's edge. They're given where they lie in the gap and both charges keep the carrier on the defect, and don't show that it glows. A width is at half height, for a Gaussian. It takes one vibration along the line for all those in the cell, and so is narrower than they would give wherever soft and stiff ones both take part. A cross-section is for direct capture by many phonons alone, into one final structure, and is the coefficient over √(3kT/m), with the density-of-states mass. It leaves out capture through excited or hydrogen-like states, other vibrations, Auger capture and light, so a real one can be far larger. The carrier is taken to be in its band, though many oxides trap holes by themselves. A host's atom between the sites, with an empty site beside it, has sometimes just swung aside by about 1 Å, with its bonds whole. A small v is a vacancy.", "notes_with_values_in_HSE06_unless_they_name_another_method": ["Some of these results are doubtful; see the notes after them."], "band_gap_eV": {"HSE06": 7.82, "DD-r²SCAN": 10.58, "HISS": 8.97, "r²SCAN": 6.61}, "level_above_valence_band_eV": {"HSE06": 1.66, "DD-r²SCAN": 3.46, "HISS": 2.32, "r²SCAN": 0.96}, "distance_between_the_minima_u½Å": {"HSE06": 3.99, "DD-r²SCAN": 4.24, "HISS": 4.29, "r²SCAN": 3.79}, "longest_move_of_an_atom_Å": {"HSE06": 0.4, "DD-r²SCAN": 0.38, "HISS": 0.39, "r²SCAN": 0.41}, "part_of_each_relaxation_energy_from_ions_beyond_the_cell_eV": 0.33, "states": [{"charge": 0, "net_spin_μB": 1, "structure_in_HSE06": "One Ga lies 0.55 Å from a 4-fold site of Si, with 4 O at 1.75 to 1.93 Å. One Zr lies 0.30 Å from a 4-fold site of Si, with 4 O at 1.90 to 2.05 Å. Those two atoms are 3.40 Å apart.", "relaxation_is_a_rough_one_from_an_extended_curve_in": "r²SCAN", "relaxation_energy_eV": {"HSE06": 1.15, "DD-r²SCAN": 1.64, "HISS": 1.56, "r²SCAN": 0.75}, "phonon_energy_meV": {"HSE06": 23, "DD-r²SCAN": 24, "HISS": 24, "r²SCAN": 21}, "Huang_Rhys_factor": {"HSE06": 38.0, "DD-r²SCAN": 57.0, "HISS": 55.0, "r²SCAN": 23.0}}, {"charge": -1, "net_spin_μB": 0, "structure_in_HSE06": "One Ga lies 0.32 Å from a 4-fold site of Si, with 4 O at 1.79 to 1.81 Å. Those two atoms are 3.27 Å apart.", "relaxation_energy_eV": {"HSE06": 1.63, "DD-r²SCAN": 1.78, "HISS": 1.76, "r²SCAN": 1.4}, "phonon_energy_meV": {"HSE06": 27, "DD-r²SCAN": 28, "HISS": 27, "r²SCAN": 24}, "Huang_Rhys_factor": {"HSE06": 51.0, "DD-r²SCAN": 55.0, "HISS": 55.0, "r²SCAN": 47.0}}], "electron_capture": {"reaction": "Ga_Si–Zr_Si(0) + e⁻ → Ga_Si–Zr_Si(-1)", "centre": "neutral", "energy_released_eV": {"HSE06": 6.16, "DD-r²SCAN": 7.12, "HISS": 6.65, "r²SCAN": 5.65}, "barrier_rests_on_an_extended_curve_in": "HSE06 and r²SCAN", "barrier_on_the_curves_eV": {"HSE06": "over 2.5", "DD-r²SCAN": "over 2.5", "HISS": "over 2.5"}, "Marcus's_barrier_eV": {"HSE06": "over 2.5", "DD-r²SCAN": "over 2.5", "HISS": "over 2.5", "r²SCAN": "over 2.5"}, "emitted_light_eV": {"HSE06": 4.53, "DD-r²SCAN": 5.34, "HISS": 4.89, "r²SCAN": 4.25}, "its_width_at_0_K_eV": {"HSE06": 0.66, "DD-r²SCAN": 0.65, "HISS": 0.65, "r²SCAN": 0.65}, "absorbed_light_that_frees_the_carrier_eV": {"HSE06": 7.31, "DD-r²SCAN": 8.76, "HISS": 8.21}, "doubts_on_the_cross_section": "In HSE06 the capture releases over three times its relaxation energy, where one vibration gives far too little, and other routes usually take over.", "direct_multiphonon_cross_section_at_300_K_cm²": {"HSE06": "under 1e-24", "DD-r²SCAN": "under 1e-24", "HISS": "under 1e-24", "r²SCAN": "under 1e-24"}, "in_HSE06": {"coupling_eV_per_u½Å": 0.044, "coupling_taken_at": "Ga_Si–Zr_Si(0)", "Sommerfeld_factor_at_300_K": 1.0}}, "hole_capture": {"reaction": "Ga_Si–Zr_Si(-1) + h⁺ → Ga_Si–Zr_Si(0)", "centre": "attractive", "energy_released_eV": {"HSE06": 1.66, "DD-r²SCAN": 3.46, "HISS": 2.32, "r²SCAN": 0.96}, "barrier_rests_on_an_extended_curve_in": "HSE06, DD-r²SCAN, HISS and r²SCAN", "barrier_on_the_curves_eV": {"HSE06": 0.04, "r²SCAN": 0.02}, "Marcus's_barrier_eV": {"HSE06": 0.01, "DD-r²SCAN": 0.45, "HISS": 0.07, "r²SCAN": 0.0}, "emitted_light_eV": {"HSE06": 0.51, "DD-r²SCAN": 1.83, "HISS": 0.77}, "its_width_at_0_K_eV": {"DD-r²SCAN": 0.63, "HISS": 0.59}, "absorbed_light_that_frees_the_carrier_eV": {"HSE06": 3.3, "DD-r²SCAN": 5.24, "HISS": 4.08, "r²SCAN": 2.36}, "doubts_on_the_cross_section": "With the coupling at Ga_Si–Zr_Si(-1) instead, HSE06 gives 5.4e-15 cm², though that coupling may be another orbital's. A value over 1.0e-14 cm² passes what s-wave scattering allows at 300 K, so it only shows that the capture is very fast.", "direct_multiphonon_cross_section_at_300_K_cm²": {"HSE06": 1.2e-13, "DD-r²SCAN": 1.8e-18, "HISS": 2.2e-14, "r²SCAN": 2.4e-13}, "its_range_among_the_hybrids_in_decades": 4.8, "in_HSE06": {"coupling_eV_per_u½Å": 0.0086, "coupling_taken_at": "Ga_Si–Zr_Si(0)", "Sommerfeld_factor_at_300_K": 63.0, "coefficient_at_300_K_cm³_per_s": 6.9e-07, "cross_section_cm²": {"150 K": 2e-13, "450 K": 9.3e-14}, "its_activation_energy_near_300_K_eV": -0.02}}, "agreement_between_methods": {"the_level_lies": {"in the gap's lower half": "HSE06, DD-r²SCAN, HISS and r²SCAN"}, "the_lower_barrier_on_the_curves_is": {"the hole's": "HSE06, DD-r²SCAN, HISS and r²SCAN"}, "the_electron's_capture_is": {"inverted": "HSE06, DD-r²SCAN, HISS and r²SCAN"}, "the_hole's_capture_is": {"inverted": "HSE06, DD-r²SCAN, HISS and r²SCAN"}, "range_of_λ_among_the_hybrids_as_percent_of_its_mean": 20}, "atoms_in_HSE06": {"orbital_that_takes_the_carrier": "By Löwdin's projections at x = 0.5 and one k-point, which can make like atoms differ, it has 64% on O7 (mostly p) and 17% on O3 (mostly p), and 1% on the half of the atoms that is furthest from the defect.", "columns": "atom | place at x = 0, in Å from the defect's middle | move to x = 1, in Å | moments at x = 0 and 1, in μB | Bader charges likewise", "nearest_atoms": ["Ga1 | -0.40 1.36 0.94 | -0.02 -0.20 -0.12 | 0.01 0.00 | 2.03 2.04", "Zr1 | 0.40 -1.36 -0.94 | 0.03 -0.02 -0.14 | 0.02 0.00 | 2.69 2.66", "O1 | -0.91 2.78 0.06 | -0.09 -0.05 0.12 | 0.01 0.00 | -1.51 -1.54", "O2 | 1.34 1.02 1.17 | 0.01 0.13 0.07 | 0.00 0.00 | -1.52 -1.54", "O3 | -1.32 0.41 2.15 | 0.02 0.09 0.09 | 0.14 0.00 | -1.42 -1.54", "O4 | -0.52 -2.80 -1.79 | -0.16 -0.01 -0.01 | 0.00 0.00 | -1.48 -1.52", "O5 | 1.58 -2.10 0.36 | 0.00 0.05 -0.01 | 0.01 0.00 | -1.47 -1.52", "O6 | 1.52 -0.66 -2.32 | 0.10 -0.10 -0.17 | 0.00 0.00 | -1.48 -1.52", "O7 | -1.01 -0.01 -0.28 | 0.30 0.02 -0.26 | 0.76 0.00 | -0.80 -1.28"]}, "curves_in_HSE06": {"columns": "x | Q in u½Å | the cell's energy in eV above its own minimum, of Ga_Si–Zr_Si(0) | of Ga_Si–Zr_Si(-1). Brackets mark a point that the curve leaves out, as one charge's electrons are changing their state there or before it, and a dash one that wasn't obtained.", "points": ["-1.51 | -6.02 | 2.620 | (8.104)", "-1.13 | -4.49 | 1.412 | 5.796", "-0.75 | -2.99 | 0.609 | 3.918", "-0.38 | -1.50 | 0.149 | 2.435", "0.00 | 0.00 | 0.000 | 1.302", "0.25 | 1.00 | 0.063 | 0.740", "0.75 | 2.99 | 0.520 | 0.084", "1.00 | 3.99 | (0.818) | 0.000", "1.32 | 5.28 | (1.143) | 0.146", "1.65 | 6.59 | – | 0.607", "1.98 | 7.91 | – | 1.405", "2.33 | 9.30 | – | 2.599"]}, "host_crystal": {"primitive_cell_Å": ["4.9192 0.0000 0.0000", "-2.4596 4.2602 0.0000", "0.0000 0.0000 5.4160"], "supercell_matrix": [[-2, 1, 0], [-2, -3, 0], [2, 1, 2]], "nearest_image_Å": 13, "means_over_directions_in_r²SCAN": {"optical_permittivity": 2.4, "static_permittivity": 4.5, "mean_longitudinal_optical_phonon_meV": 124}, "masses_of_one_band_and_valley_in_HSE06": {"electron": {"density_of_states": 0.49, "harmonic_mean": 0.49}, "hole": {"density_of_states": 4.2, "harmonic_mean": 3.0}}}, "notes_on_the_results": {"notes_with_values_in_HSE06_unless_they_name_another_method": ["In the search for starts this pair at -1 lay above its separated parts at every Fermi level, so there it isn't bound, and would last only while they can't move.", "In HSE06 the carrier changes its orbital on the defect between the minima. The curves keep to one orbital, so barriers beyond that change are less sure.", "A level that involves a strongly relaxed state can depend on the cell. "]}, "run_times": ["HSE06 relaxation and search for lower electronic states in our DFT code, 3 runs (144 atoms): 19 to 27 s each on one H100.", "HSE06 in our DFT code: both charges' relaxations, the points of both curves, and the searches for lower electronic states (144 atoms): 145 s on one H100.", "HSE06 relaxation of the perfect supercell, and band edges in the primitive cell, in our DFT code (144 atoms): 15 s on one H200.", "HSE06 electron–phonon couplings with the band edges in our DFT code (144 atoms): 121 s on one H100.", "DD-r²SCAN in our DFT code: both charges' relaxations, the points of both curves, and the searches for lower electronic states (144 atoms): 236 s on one H100.", "DD-r²SCAN relaxation of the perfect supercell, and band edges in the primitive cell, in our DFT code (144 atoms): 14 s on one H200.", "HISS in our DFT code: both charges' relaxations, the points of both curves, and the searches for lower electronic states (144 atoms): 295 s on one H100.", "HISS relaxation of the perfect supercell, and band edges in the primitive cell, in our DFT code (144 atoms): 24 s on one H200.", "r²SCAN in our DFT code: both charges' relaxations, the points of both curves, and the searches for lower electronic states (144 atoms): 489 s on 32 vCPUs (Intel Xeon 6975P-C).", "r²SCAN relaxation of the perfect supercell, and band edges in the primitive cell, in our DFT code (144 atoms): 10 s on 32 vCPUs (AMD EPYC)."]}